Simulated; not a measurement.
{"formula": "Mg8AgAu2", "space_group": "C2/m", "property": "optical response and colour of a metal", "method": {"name": "r²SCAN", "program": "dft", "known_error": "In our tests on 21 metals, its reflectance near 633 nm missed the measured one by 4 percentage points in the median, but by 19 to 28 in copper, TiN and AuAl₂, and in an earlier test by 38 in VN."}, "notes": ["The spectrum is that of independent particles, without local fields or spin–orbit coupling. The free electrons' damping isn't calculated, but taken as 0.1 eV. The transitions between bands are smeared by 0.1 eV, and their lifetimes, which would smooth peaks and dips, are left out.", "A reflectance is a flat surface's at normal incidence, and the colour is that of its mirror reflection in daylight. They and ε are means over polarisations. The film is free-standing and has that mean ε, and the sunlight is AM1.5G. The sphere is far smaller than the wavelength, and a value for a range is a mean over photon energy.", "The lowest plasmon is taken as the first energy at which ε₁ rises through zero with an ε₂ under 2, or under 5 if that zero is sharp. The strongest peak of energy loss can lie far higher. Over 8 eV ε₁ often grazes zero, so the plasmon can be many eV wide, and another zero could have counted. Its energy hasn't been tested against measurement."], "values": {"unscreened_plasma_energy_of_free_electrons_eV": 5.77, "least_unscreened_plasma_energy_over_polarisations_eV": 4.89, "polarisation_of_plasmon_and_onset": "in the direction in which the crystal conducts best", "lowest_plasmon_eV": 10.21, "interband_onset_eV": null, "reflectance_percent": {"450 nm": 83, "550 nm": 84, "633 nm": 84, "650 nm": 84}, "permittivity_at_633_nm": {"ε1": -25, "ε2": 14}, "interband_ε2": {"0.5 eV": 135, "0.75 eV": 76, "1 eV": 50, "1.25 eV": 35, "1.5 eV": 25, "2 eV": 13, "3 eV": 4.1, "5 eV": 1.4}, "plasmonic_quality_−ε1/ε2_at_633_nm": 1.8, "colour_CIELAB": {"L*": 93, "a*": 0, "b*": 1, "C*": 1}, "sunlight_absorbed_by_an_opaque_piece_percent": 17, "daylight_through_a_10_nm_film_percent": 26, "width_of_hyperbolic_range_eV": 0.0, "absorption_of_a_small_sphere_in_water_um2_per_um3": {"400 to 700 nm": 10, "700 to 1350 nm": 2.1}, "mean_interband_ε2_from_800_to_2500_nm": 58}, "structure": {"cell": {"a": 7.894, "b": 12.25, "c": 4.983, "beta": 107.28}, "sites": [["Mg", "4g", 0, 0.2305, 0], ["Mg", "4i", 0.3784, 0, 0.1932], ["Mg", "8j", 0.1969, 0.122, 0.5941], ["Ag", "2a", 0, 0, 0], ["Au", "4h", 0, 0.3109, 0.5]], "relaxed_in": "r²SCAN", "starting_structure": "a calculated one from the Alexandria database"}, "ground_state": {"method": "r²SCAN", "program": "dft", "energy_above_hull_meV_per_atom": 94, "magnetic_order": "none"}, "notes_on_the_results": {"notes": ["The free electrons' plasma energy is 5.77 eV (6.2 along b, 6.1 at 16° from c and 4.9 at 33° from a). The plasmon is given for light polarised in the direction in which the crystal conducts best. With the transitions between bands, the lowest plasmon lies at 10.21 eV, where that polarisation's ε₁ rises through zero and ε₂, with the free electrons' part, is 0.87.", "Up to 8 eV, the mean ε₂ of the transitions between bands has a local peak of 1.8 at 5.5 eV. For light polarised in the direction in which the crystal conducts best, the ε₂ of the transitions between bands is already over 1 at 0.3 eV, the lowest energy that is looked at, so no onset is given. A clear window, in which it stays under 1 just above the plasmon, is looked for only where the plasmon lies under 5 eV.", "At 633 nm, depending on the polarisation, the reflectance runs from 80 to 88%, a contrast of 8 points.", "Between 0.5 and 5 eV, a small sphere of it in water absorbs with its most prominent peak at 4.69 eV, where its cross-section for each volume is 327 μm² per μm³ and ε is −3.2 + 1.4i. The sphere's plasmon needs ε₁ near −3.5 and a small ε₂."]}, "run_times": {"this_property": ["r²SCAN single point with independent-particle optics (11 atoms, 288 k-points, 137 bands, k·p interpolation between the k-points): 68 s on 16 vCPUs (Intel Xeon)."]}}